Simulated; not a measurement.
{"formula": "RuRhZnSi", "space_group": "F-43m", "property": "relaxed structure and formation energy", "method": {"name": "r²SCAN", "program": "dft", "known_error": "On alloys and other crystals with few anions or none in our tests, it missed measured formation enthalpies by 0.05 eV per atom and volumes by 1.5% on average. Its competing phases and elements may have used any of our builds. Put on one zero, their energies agreed within 0.13 meV per atom in nine of ten, but about one magnetic run in fifty ended in another state."}, "notes": ["A learned potential took the relaxation's first steps, and DFT finished it. No distortion of lower symmetry was looked for, except any that an order of spins or orbitals brings, so the crystal may be unstable against one.", "The hull is built from a list of measured and predicted phases of these elements, in the same method. Most of those were relaxed by a learned potential and then loosely by DFT, which in a few left the potential's cell as it was.", "In our tests the cohesive energies of 22 transition metals missed by 0.4 eV per atom on average, and a compound carries its elements' errors in proportion.", "The states at the Fermi level are averaged over about 0.1 eV.", "The formation energy is relative to hcp Ru, fcc Rh, hcp Zn and diamond Si.", "Our list of phases has no other structure of this formula, so none was compared."], "structure": {"cell": {"a": 5.879}, "sites": [["Ru", "4a", 0, 0, 0], ["Rh", "4b", 0.5, 0.5, 0.5], ["Zn", "4c", 0.25, 0.25, 0.25], ["Si", "4d", 0.75, 0.75, 0.75]], "relaxed_in": "r²SCAN", "before_relaxation": {"source": "a calculated one from the Alexandria database", "space_group": "F-43m", "cell": {"a": 5.942}, "sites": [["Ru", "4a", 0, 0, 0], ["Rh", "4b", 0.5, 0.5, 0.5], ["Zn", "4c", 0.25, 0.25, 0.25], ["Si", "4d", 0.75, 0.75, 0.75]]}}, "values": {"formation_energy_eV_per_atom": -0.586, "energy_above_hull_meV_per_atom": 19, "cohesive_energy_eV_per_atom": 5.06, "band_gap_eV": 0.0, "states_at_fermi_level_per_eV_per_atom": 0.25, "unenhanced_sommerfeld_coefficient_mJ_per_K2_per_mol_of_atoms": 0.58, "density_g_per_cm3": 9.72, "volume_Å3_per_atom": 12.7, "magnetic_order": "none", "dimensions_of_bonding": 3, "is_polar": false, "nearest_neighbours_Å": {"Rh–Zn": 2.55, "Ru–Si": 2.55, "Ru–Zn": 2.55}, "neighbours": {"Ru": "4 Si at 2.55 Å, 4 Zn at 2.55 Å and 6 Rh at 2.94 Å", "Rh": "4 Zn at 2.55 Å, 4 Si at 2.55 Å and 6 Ru at 2.94 Å", "Zn": "4 Ru at 2.55 Å, 4 Rh at 2.55 Å and 6 Si at 2.94 Å", "Si": "4 Ru at 2.55 Å, 4 Rh at 2.55 Å and 6 Zn at 2.94 Å"}, "lowest_mixture_of_other_formulas": [{"formula": "Rh4Zn3Si", "space_group": "R-3m", "share_of_atoms": 0.472, "formation_energy_eV_per_atom": -0.657, "structure_is_by_analogy": true}, {"formula": "Ru6ZnSi5", "space_group": "Immm", "share_of_atoms": 0.458, "formation_energy_eV_per_atom": -0.598, "structure_is_by_analogy": true}, {"formula": "Rh2Zn5", "space_group": "Pbam", "share_of_atoms": 0.049, "formation_energy_eV_per_atom": -0.411, "structure_is_by_analogy": true}, {"formula": "Ru", "share_of_atoms": 0.021}], "energy_above_that_mixture_meV_per_atom": 19}, "notes_on_the_results": {"notes": ["No lower state came from starting with parallel spins."]}, "run_times": {"relaxation_and_ground_state": ["The learned potential PET-MAD, first guess at the structure, which DFT may not use (4 atoms): 15 s on 4 vCPUs (AMD EPYC).", "r²SCAN single point, 4 runs (4 atoms): from 5 s (9×9×9 k-mesh, light settings) to 7 s (6×6×6 k-mesh, spin-polarised) on 4 vCPUs (AMD EPYC), summing to 23 s.", "r²SCAN relaxation, 2 runs (4 atoms): 9 s (9×9×9 k-mesh, 4 steps) and 16 s (16×16×16 k-mesh, 5 steps) on 4 vCPUs (AMD EPYC).", "r²SCAN single point with band energies (4 atoms, 1,024 k-points, bands at 145 k-points): 7 s on 4 vCPUs (AMD EPYC).", "Together these used 4.7 vCPU-minutes."]}}